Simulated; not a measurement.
{"formula": "Ti6Nb5Pd", "space_group": "Immm", "property": "plasma frequency and Fermi velocity", "method": {"name": "r²SCAN", "program": "Our DFT code and BoltzTraP2 26.3.1", "known_error": "In our tests on 28 metals, its plasma frequencies missed the measured ones by 13% in the median and were mostly too high, most of all in the magnets Fe and FeSn, at 1.7 and 2.6 times the measured."}, "notes": ["BoltzTraP2 interpolated the bands from 3112 irreducible k-points. The sums over the Fermi surface are at 300 K, without spin–orbit coupling. The plasma frequency is Drude's, unscreened. All electrons are taken to have one mean free path λ, which isn't calculated. Correlations that make electrons heavier are left out.", "These are the figures of the magnetic order that is given, and can change much with that order."], "caution": "The crystal's structure or ground state is in some doubt; see the notes after the results.", "values": {"plasma_frequency_eV": 3.72, "rms_fermi_velocity_1e5_m_per_s": 2.54, "resistivity_times_mean_free_path_1e-16_ohm_m2": 9.88, "lowest_plasma_frequency_eV": 3.15, "highest_plasma_frequency_eV": 4.43, "resistivity_times_mean_free_path_along_best_axis_1e-16_ohm_m2": 7.06, "resistivity_times_mean_free_path_along_worst_axis_1e-16_ohm_m2": 13.5}, "structure": {"cell": {"a": 4.574, "b": 6.593, "c": 13.553}, "sites": [["Ti", "4g", 0, 0.261, 0], ["Ti", "8l", 0, 0.2447, 0.3357], ["Nb", "2b", 0, 0.5, 0.5], ["Nb", "4i", 0, 0, 0.1608], ["Nb", "4j", 0.5, 0, 0.3258], ["Pd", "2c", 0.5, 0.5, 0]], "relaxed_in": "r²SCAN", "starting_structure": "a calculated one from the Alexandria database"}, "ground_state": {"method": "r²SCAN", "program": "our DFT code", "energy_above_hull_meV_per_atom": 73, "magnetic_order": "antiferromagnetic", "kind_of_order_is_decided_in_this_method": false}, "repeats": [{"of": "a sum over the Fermi surface", "report": ["Fermi surface at 300 K, on the structure that our DFT code relaxed, by BoltzTraP2 on VASP's bands in r²SCAN without spin–orbit coupling.", "The plasma frequency is 4.42 eV along b, 3.42 along c and 3.09 along a, with a root mean square of 3.69. The root-mean-square velocity is 2.52 × 10⁵ m/s. On its own k-mesh and at 300 K, this sum has 1.39 states per eV and atom at the Fermi level.", "With one mean free path for all electrons, the resistivity times that path is 7.05 × 10⁻¹⁶ Ω m² along b, 11.5 along c and 13.8 along a, with a harmonic mean of 9.96.", "Each run chooses its own uniform k-mesh, which here has 8,192 points, so part of any difference from another run may be the mesh's."], "run_times": {"this_calculation": ["BoltzTraP2, band interpolation and Boltzmann transport, 4 runs (12 atoms, 28 bands): from 5 s (438 irreducible k-points) to 13 s (1,173 irreducible k-points) on 4 vCPUs, summing to 30 s."]}}], "notes_on_the_results": {"notes": ["The plasma frequency is 4.43 eV along b, 3.46 along c and 3.15 along a, with a root mean square of 3.72. On their own k-mesh, these sums have 1.39 states per eV and atom at the Fermi level.", "The resistivity times λ is 7.06 × 10⁻¹⁶ Ω m² along b, 11.3 along c and 13.5 along a, with a harmonic mean of 9.88.", "The remaining notes are on the crystal's structure and ground state.", "The magnetic order is undecided, since the lowest states are too close to rank with confidence. DFT often gives a metal weak moments that the real one lacks, so this one's may not be real."]}, "run_times": {"this_property": ["Our DFT code, r²SCAN single point with band energies, 16 runs (12 atoms, 432 k-points, spin-polarised): from 51 s (bands at 66 k-points) to 2.8 min (bands at 320 k-points) on 16 vCPUs, summing to 24 min.", "BoltzTraP2, band interpolation and Boltzmann transport, 5 runs (12 atoms, 28 bands): from 6 s (66 irreducible k-points) to 81 s (3,112 irreducible k-points) on 4 vCPUs (AMD EPYC), summing to 1.9 min.", "Together these used 6.6 vCPU-hours."]}}